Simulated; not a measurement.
{"formula": "YGa2Sb", "space_group": "P4/mmm", "property": "Mössbauer parameters", "of": {"nucleus": "121Sb"}, "method": {"name": "r²SCAN", "program": "dft", "known_error": "In our tests its isomer shifts missed 16 measured ones by 0.5 mm/s on average, and its quadrupole couplings missed 83 measured ones of various elements, three of them Sb's, by 10% in the median."}, "notes": ["The parameters are for atoms at rest. Velocities are for the γ ray of 37.13 keV. The coupling is eQVzz, for the ground level's tabulated quadrupole moment Q of −543 mb (Stone, IAEA, INDC(NDS)-0833, 2021).", "The isomer shift is against InSb, from the density at the nucleus by a straight line that is fitted to the measured shifts of 16 sites. In our tests that line put InSb itself at +0.47 mm/s, and not at zero. How well it ranks similar crystals hasn't been tested.", "Spin–orbit coupling is left out, which can move the gradients at and beside Sb. In our tests it moved some heavy elements' by next to nothing, and Bi's in Bi₂Se₃ by over half."], "values": {"sites": {"Sb": {"isomer_shift_mm_per_s": -0.66, "quadrupole_coupling_mm_per_s": -5.54, "Vzz_1e21_V_per_m2": 12.6, "asymmetry": 0, "Vzz_axis": "along c"}}}, "structure": {"cell": {"a": 4.505, "c": 4.329}, "sites": [["Y", "1a", 0, 0, 0], ["Ga", "2e", 0, 0.5, 0.5], ["Sb", "1c", 0.5, 0.5, 0]], "relaxed_in": "r²SCAN", "starting_structure": "a calculated one from the Alexandria database"}, "ground_state": {"method": "r²SCAN", "program": "dft", "energy_above_hull_meV_per_atom": 192, "magnetic_order": "none"}, "notes_on_the_results": {"notes": ["By Löwdin's projections, Sb's valence shell holds 1.51 s and 3.25 p electrons, of which the p orbital along the axis of Vzz holds 1.00 electrons, and the two across it 1.13 each on average. These counts move charge from anions to cations, so they compare only between sites with like neighbours, and to about 0.03 electron. In our tests an imbalance of under 0.2 electron followed the gradient poorly. In a few test crystals an s electron was worth about −19 mm/s of shift, and a p electron +1."]}, "run_times": {"this_property": ["r²SCAN single point with electric field gradients (4 atoms, 11,466 k-points): 16 s on 16 vCPUs (AMD EPYC).", "r²SCAN single point with electric field gradients (4 atoms, 4,212 k-points): 21 s on 4 vCPUs (AMD EPYC).", "r²SCAN single point (4 atoms, 2,420 k-points): 17 s on 4 vCPUs (AMD EPYC).", "Together these used 6.8 vCPU-minutes."]}}